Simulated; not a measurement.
{"material": "amorphous SiO₂/largely crystalline HfO₂ with an oxide layer of 75% Li and 25% Y", "family": "dipole layers between amorphous silica and largely crystalline hafnia", "design": {"dopant": "Y", "codopant": "Li", "share": 75}, "added_cations_1e14_per_cm2": {"Li": 5.44, "Y": 1.81}, "method": "Learned potentials made this structure. NEP89 quenched the two films, and PET-MAD relaxed them, and then, with every mass set to 25 u, melted the middle of the stack at 5000 K, held it at 3200 K for 4.5 ps, cooled it to 1400 K in 9 ps and then to 100 K, and relaxed it. r²SCAN at 500 eV (PAW, Γ point, dipole correction) then relaxed it for up to 12 steps, towards 0.12 eV/Å. Atoms tagged 0 stayed where the potentials put them, and those tagged 2 moved as one body. The undoped stacks' and crystalline oxides' values were calculated beforehand in the DFT code, with the same PAW files. A threshold shift is the vacuum step of a blank, which is the same stack with a layer of HfO₂, less this stack's.", "check_against_measurements": "This method missed its check: for six elements, differences between mean shifts were 0.32 V off, where 0.25 was allowed and predicting no change gives 0.44. That supports a large change's direction, and not its size. The other quantities are unchecked. No measured shift was compared for Li. Measured with Y alone, in other stacks: −0.14 V for 0.1 nm of its oxide, and −0.22 V for 0.7 nm (Zheng et al., IEEE Transactions on Electron Devices, 2022).", "limits": "There is no silicon channel, gate metal or fixed charge, and the layer was put at the interface by hand. The potentials have no explicit long-range electrostatics. PET-MAD's energies favour large dipoles more than r²SCAN's do, so it probably exaggerates differences between layers. The slab's free faces can set its gap. The melt's height is fixed by an assumed volume for each oxide, which the added thickness mostly repeats.", "note": "This is one small glass. Its step scatters from glass to glass by 0.6 to 1.2 V, depending on the layer, so only the mean of many is a prediction. A state's shares are as the DFT code divides it among the atoms, and another division would give other shares.", "zero_of_the_shifts": "The blank only adds HfO₂ to HfO₂, which should shift nothing, yet its vacuum step lies 0.26 ± 0.05 V from that of the stack with no layer, for an unknown cause. So the zero of these shifts is unsure by about that much, and those from the blank were mostly more negative than the measured ones.", "threshold_shift_of_all_cells_V": {"mean": -0.751, "standard_error": 0.082, "cells": 127, "mean_from_the_stack_with_no_layer": -0.49}, "r2SCAN": {"vacuum_step_hafnia_less_silica_eV": -0.433, "slab_gap_eV": 4.285, "highest_filled_state_shares": {"O": 0.95, "Si": 0.0, "Hf": 0.04, "Li": 0.0, "Y": 0.0}, "lowest_empty_state_shares": {"O": 0.42, "Si": 0.0, "Hf": 0.57, "Li": 0.0, "Y": 0.01}, "threshold_shift_V": -0.955, "largest_force_left_eV_per_angstrom": 0.113, "dopants": {"Li": {"effective_coordination_number": 2.85, "oxygen_bond_angstrom": 1.944, "share_of_its_oxygens_on_Si": 0.62, "share_of_its_oxygens_on_Hf": 0.44}, "Y": {"effective_coordination_number": 5.15, "oxygen_bond_angstrom": 2.261, "share_of_its_oxygens_on_Si": 0.55, "share_of_its_oxygens_on_Hf": 0.73}}, "Si_O_Si_bridges": 42, "oxygens_on_one_Si": 12, "O_O_bonds": 0}, "structure_from_the_learned_potentials": {"cell_angstrom": [10.5, 10.5, 28.0], "elements": "O O O Si O O Si Si O O O O O O Si O O Si Si O O O Si O O Si Si Si Si O O O Si Si O O O O O O O O O Si O Si O O O O O O Si Si Si O Si O Si O Si O O Si O Si Si O O O O O O O Hf O O O Hf O O O Hf O O O O Hf Hf Hf O Hf Hf Hf O Hf Hf O Hf O Hf Hf O O O Hf Hf O O O O O Hf O O O Hf O O O Hf Hf O Hf O Hf Hf O O O O O O O O O Hf O O O O O O O O Li Y Li Li O O Y O Li O O Li Li", "tags": "00101011101100111000011000001111010101111000110011001100011111110000110021212221121112122211212111211121221221111212221222212111111222112222121211111111111111", "positions_angstrom": [[1.993, 1.491, 8.87], [4.124, 2.274, 7.473], [3.772, 9.98, 16.59], [9.264, 4.665, 5.949], [8.553, 9.088, 10.201], [5.684, 2.677, 5.442], [4.61, 9.977, 9.521], [4.114, 4.278, 11.065], [8.033, 1.17, 10.041], [8.797, 4.752, 7.503], [6.741, 7.157, 9.644], [0.304, 5.807, 9.77], [2.145, 7.383, 7.933], [10.11, 0.345, 8.625], [6.718, 5.697, 10.295], [5.323, 8.654, 14.974], [3.47, 3.712, 9.661], [0.971, 0.713, 7.863], [4.201, 2.12, 5.867], [4.209, 0.537, 5.505], [8.827, 8.846, 5.958], [4.896, 3.019, 11.688], [8.648, 10.434, 9.266], [0.707, 1.694, 6.58], [6.186, 9.282, 5.938], [2.077, 8.446, 6.7], [9.853, 7.606, 6.268], [4.667, 9.713, 6.326], [4.436, 1.492, 11.602], [2.116, 1.322, 18.041], [8.225, 5.539, 10.948], [6.601, 4.537, 9.131], [0.854, 7.152, 8.898], [9.677, 4.838, 10.534], [7.365, 2.613, 7.572], [5.269, 5.448, 11.038], [4.688, 10.034, 7.914], [3.374, 9.195, 10.156], [2.441, 7.091, 11.476], [0.906, 8.388, 9.941], [2.852, 1.363, 11.926], [10.065, 7.369, 7.895], [2.804, 2.816, 5.294], [7.881, 3.848, 8.49], [4.606, 1.049, 10.021], [6.447, 1.158, 13.762], [1.689, 9.894, 7.305], [1.978, 3.761, 7.571], [1.034, 5.861, 13.54], [5.996, 9.511, 10.11], [3.549, 8.567, 6.025], [7.71, 10.076, 7.962], [1.981, 0.418, 12.953], [2.475, 6.128, 12.789], [2.926, 2.761, 8.44], [8.186, 3.61, 5.276], [1.425, 3.113, 6.186], [6.889, 8.054, 12.139], [5.322, 9.93, 15.912], [6.746, 2.743, 13.774], [7.096, 8.437, 10.622], [10.228, 3.948, 11.749], [5.46, 0.683, 12.539], [2.122, 8.578, 10.976], [9.304, 6.249, 5.532], [7.235, 2.443, 5.95], [7.643, 9.903, 6.351], [7.726, 0.898, 5.66], [9.066, 3.595, 9.585], [2.924, 4.683, 12.111], [0.268, 4.088, 5.615], [0.856, 7.983, 5.717], [8.384, 4.858, 22.672], [9.521, 8.492, 18.991], [1.84, 3.105, 22.296], [7.004, 5.312, 18.435], [8.382, 1.359, 22.668], [0.368, 10.106, 20.91], [9.754, 8.356, 21.197], [1.894, 4.306, 18.257], [2.893, 0.286, 14.251], [0.366, 3.108, 20.909], [3.252, 10.064, 18.655], [6.972, 7.949, 18.537], [9.565, 4.849, 18.913], [3.091, 10.113, 20.713], [8.938, 10.138, 16.816], [1.84, 10.106, 22.298], [1.84, 6.605, 22.292], [7.091, 6.606, 22.3], [4.19, 6.586, 17.014], [0.378, 3.688, 17.219], [4.506, 8.358, 21.194], [7.953, 3.239, 18.549], [3.134, 8.358, 22.664], [7.742, 9.962, 18.438], [5.366, 6.607, 18.51], [4.387, 8.39, 19.125], [7.087, 3.105, 22.296], [0.805, 10.453, 15.959], [7.958, 3.821, 14.928], [9.936, 6.728, 14.835], [0.692, 1.357, 22.724], [4.014, 2.527, 16.68], [3.135, 4.855, 22.662], [9.754, 1.356, 21.197], [2.533, 1.239, 16.026], [5.943, 8.36, 22.724], [5.616, 3.105, 20.906], [4.396, 1.301, 19.159], [0.548, 1.096, 13.32], [8.316, 5.659, 14.198], [3.452, 3.019, 18.502], [3.093, 6.608, 20.708], [1.704, 8.922, 18.274], [5.619, 6.608, 20.91], [4.502, 1.355, 21.196], [0.693, 4.859, 22.722], [9.559, 8.725, 14.376], [8.342, 10.106, 20.713], [7.09, 10.106, 22.296], [9.752, 4.857, 21.197], [8.385, 8.356, 22.67], [0.126, 8.838, 17.117], [0.694, 8.354, 22.723], [8.543, 6.634, 18.53], [9.61, 0.257, 14.825], [4.412, 4.823, 19.115], [3.598, 6.732, 13.751], [9.656, 2.404, 17.99], [6.193, 10.087, 17.229], [8.341, 6.606, 20.714], [0.369, 6.606, 20.902], [5.942, 4.856, 22.721], [7.346, 1.384, 18.841], [9.313, 2.385, 14.686], [4.505, 4.856, 21.192], [5.94, 1.356, 22.723], [3.088, 3.102, 20.709], [3.133, 1.358, 22.672], [1.105, 7.538, 15.871], [8.338, 3.11, 20.712], [10.071, 4.722, 15.715], [5.621, 10.107, 20.904], [9.256, 7.158, 16.737], [9.177, 2.269, 10.962], [0.502, 3.512, 13.752], [2.516, 5.975, 18.91], [5.444, 7.616, 13.319], [7.776, 0.238, 13.816], [1.448, 2.861, 15.65], [3.266, 7.8, 15.6], [5.594, 0.842, 15.129], [6.447, 1.413, 9.131], [1.713, 9.499, 12.216], [7.209, 3.334, 16.664], [7.876, 8.861, 13.424], [5.841, 1.959, 16.73]]}, "structure_after_r2SCAN": {"cell_angstrom": [10.5, 10.5, 28.0], "elements": "O O O Si O O Si Si O O O O O O Si O O Si Si O O O Si O O Si Si Si Si O O O Si Si O O O O O O O O O Si O Si O O O O O O Si Si Si O Si O Si O Si O O Si O Si Si O O O O O O O Hf O O O Hf O O O Hf O O O O Hf Hf Hf O Hf Hf Hf O Hf Hf O Hf O Hf Hf O O O Hf Hf O O O O O Hf O O O Hf O O O Hf Hf O Hf O Hf Hf O O O O O O O O O Hf O O O O O O O O Li Y Li Li O O Y O Li O O Li Li", "tags": "00101011101100111000011000001111010101111000110011001100011111110000110021212221121112122211212111211121221221111212221222212111111222112222121211111111111111", "positions_angstrom": [[1.993, 1.491, 8.87], [4.124, 2.274, 7.473], [4.346, 10.073, 16.506], [9.264, 4.665, 5.949], [8.635, 9.129, 10.183], [5.684, 2.677, 5.442], [4.694, 9.958, 9.513], [4.254, 4.27, 11.017], [8.004, 1.194, 10.013], [8.797, 4.752, 7.503], [6.93, 7.14, 9.597], [0.323, 5.786, 9.74], [2.145, 7.383, 7.933], [10.11, 0.345, 8.625], [6.796, 5.704, 10.282], [5.844, 8.713, 14.886], [3.505, 3.689, 9.667], [0.971, 0.713, 7.863], [4.201, 2.12, 5.867], [4.209, 0.537, 5.505], [8.827, 8.846, 5.958], [5.171, 3.064, 11.548], [8.656, 10.466, 9.26], [0.707, 1.694, 6.58], [6.186, 9.282, 5.938], [2.077, 8.446, 6.7], [9.853, 7.606, 6.268], [4.667, 9.713, 6.326], [4.805, 1.507, 11.55], [2.689, 1.368, 17.953], [8.268, 5.48, 10.975], [6.614, 4.553, 9.116], [0.854, 7.152, 8.898], [9.726, 4.806, 10.534], [7.365, 2.613, 7.572], [5.322, 5.519, 10.98], [4.688, 10.034, 7.914], [3.39, 9.238, 10.049], [2.682, 7.05, 11.379], [0.956, 8.334, 10.004], [3.248, 1.312, 11.946], [10.065, 7.369, 7.895], [2.804, 2.816, 5.294], [7.881, 3.848, 8.49], [4.829, 1.031, 9.973], [6.941, 1.246, 13.646], [1.689, 9.894, 7.305], [1.978, 3.761, 7.571], [1.342, 5.902, 13.47], [6.013, 9.373, 10.135], [3.549, 8.567, 6.025], [7.71, 10.076, 7.962], [2.39, 0.347, 12.955], [2.781, 6.168, 12.749], [2.926, 2.761, 8.44], [8.186, 3.61, 5.276], [1.425, 3.113, 6.186], [7.132, 8.019, 12.126], [5.872, 10.0, 15.811], [7.269, 2.828, 13.627], [7.225, 8.408, 10.608], [10.32, 3.941, 11.745], [5.923, 0.789, 12.44], [2.254, 8.535, 10.946], [9.304, 6.249, 5.532], [7.235, 2.443, 5.95], [7.643, 9.903, 6.351], [7.726, 0.898, 5.66], [9.073, 3.577, 9.582], [3.14, 4.645, 12.158], [0.268, 4.088, 5.615], [0.856, 7.983, 5.717], [9.023, 4.925, 22.57], [10.135, 8.548, 18.907], [2.479, 3.172, 22.194], [7.604, 5.367, 18.361], [9.02, 1.426, 22.566], [1.007, 10.174, 20.809], [10.394, 8.423, 21.096], [2.475, 4.371, 18.107], [3.337, 0.155, 14.222], [1.005, 3.175, 20.807], [3.864, 10.124, 18.562], [7.563, 8.008, 18.463], [10.189, 4.921, 18.789], [3.73, 10.18, 20.611], [9.475, 10.185, 16.756], [2.479, 10.173, 22.196], [2.48, 6.672, 22.19], [7.73, 6.673, 22.198], [4.778, 6.682, 16.887], [0.906, 3.808, 17.104], [5.145, 8.425, 21.093], [8.525, 3.283, 18.456], [3.774, 8.425, 22.562], [8.296, 10.012, 18.36], [5.95, 6.671, 18.386], [5.002, 8.46, 19.023], [7.726, 3.173, 22.195], [1.291, 10.53, 15.893], [8.459, 3.915, 14.857], [10.346, 6.81, 14.753], [1.33, 1.424, 22.622], [4.525, 2.597, 16.554], [3.774, 4.923, 22.561], [10.393, 1.423, 21.095], [3.025, 1.292, 15.947], [6.582, 8.427, 22.623], [6.255, 3.172, 20.805], [4.998, 1.372, 19.042], [1.002, 1.105, 13.307], [8.666, 5.804, 14.218], [4.019, 3.088, 18.39], [3.732, 6.675, 20.607], [2.34, 8.958, 18.101], [6.258, 6.675, 20.808], [5.141, 1.423, 21.095], [1.332, 4.926, 22.62], [9.982, 8.792, 14.287], [8.981, 10.174, 20.612], [7.728, 10.174, 22.195], [10.391, 4.924, 21.095], [9.024, 8.423, 22.568], [0.692, 8.894, 17.031], [1.332, 8.421, 22.621], [9.131, 6.691, 18.461], [10.063, 0.314, 14.77], [5.0, 4.889, 18.998], [3.914, 6.81, 13.671], [10.229, 2.48, 17.864], [6.778, 10.149, 17.105], [8.98, 6.674, 20.612], [1.008, 6.673, 20.801], [6.581, 4.923, 22.62], [7.92, 1.444, 18.756], [9.777, 2.426, 14.603], [5.144, 4.923, 21.091], [6.579, 1.423, 22.621], [3.726, 3.169, 20.608], [3.772, 1.425, 22.571], [1.597, 7.607, 15.736], [8.977, 3.177, 20.611], [10.504, 4.747, 15.576], [6.26, 10.174, 20.802], [9.802, 7.229, 16.672], [9.008, 2.324, 11.087], [0.96, 3.515, 13.628], [3.135, 6.013, 18.805], [5.835, 7.532, 13.365], [8.256, 0.306, 13.667], [1.946, 2.917, 15.531], [3.742, 7.924, 15.546], [6.108, 0.92, 15.021], [6.497, 1.397, 8.972], [1.996, 9.448, 12.234], [7.723, 3.387, 16.579], [8.245, 8.893, 13.347], [6.355, 2.037, 16.619]]}, "run_times": ["melt and quench of 2 cells with the learned potential PET-MAD, 64 runs (158 atoms): 1,985 to 5,179 s each on 4 vCPUs (AMD EPYC, Intel Xeon).", "r²SCAN relaxation, 127 runs (158 atoms): 90 to 595 s each on 16 vCPUs (AMD EPYC, Intel Xeon).", "HSE06 single point, 4 runs (158 atoms): 403 to 1,016 s each on 16 vCPUs (AMD EPYC, Intel Xeon)."]}